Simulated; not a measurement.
{"formula": "SnTe2", "space_group": "P2_1/m", "property": "band gap", "method": {"name": "HSE06, without phonons or spin–orbit coupling, but for the values that name the coupling", "program": "dft", "known_error": "In our tests HSE06 closed several narrow gaps, of up to 0.3 eV, and an optical one of 0.75 eV. A zero can also be false where the real crystal has a lower symmetry."}, "notes": ["The calculation keeps the crystal's symmetry, so it could miss a gap that needs orbitals or charges to order, or atoms to pair."], "structure": {"cell": {"a": 6.234, "b": 4.261, "c": 7.416, "beta": 100.94}, "sites": [["Sn", "2e", 0.0328, 0.25, 0.237], ["Te", "2e", 0.2659, 0.25, 0.9255], ["Te", "2e", 0.6748, 0.25, 0.5383]], "relaxed_in": "r²SCAN+rVV10", "starting_structure": "a calculated one from the Open Quantum Materials Database"}, "values": {"band_gap_eV": 0.0, "band_gap_with_spin_orbit_eV": 0.0}, "ground_state": {"method": "r²SCAN+rVV10", "program": "dft", "energy_above_hull_meV_per_atom": 48, "band_gap_eV": 0.0, "band_gap_with_spin_orbit_eV": 0.0, "magnetic_order": "none"}, "notes_on_the_results": {"notes": ["The valence and conduction bands overlap, by at least 0.45 eV.", "When HSE06 is made self-consistent with spin–orbit coupling, any gap is still under 0.05 eV.", "The remaining notes are on the crystal's structure and ground state.", "Another structure of this formula, one built by analogy with a form of SnS₂, in space group P6_3mc, lies 5 meV per atom below the crystal."]}, "run_times": {"this_property": ["HSE06 single point with band energies (6 atoms, 80 k-points, bands at 12 k-points): 24 s on 16 vCPUs (AMD EPYC).", "HSE06+SOC single point with band energies (6 atoms, 80 k-points, bands at 2 k-points): 2.9 min on 16 vCPUs (AMD EPYC).", "Together these used 52 vCPU-minutes."]}}